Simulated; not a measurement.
{"formula": "FrWCl6", "space_group": "C2/c", "property": "effective masses", "method": {"name": "r²SCAN+U+rVV10 without spin–orbit coupling or phonons, as the bare bands' conductivity masses, averaged over each edge's carriers at 300 K", "program": "The DFT code and BoltzTraP2 26.3.1"}, "notes": ["A carrier's mass is the harmonic mean over directions.", "The distance to the next band is the least at one k-point, among the states within 0.1 eV of the edge.", "Spin–orbit coupling on its heavy atoms can change the masses markedly.", "The moments are held in their order, which a real crystal may have lost at 300 K. Another order, even of nearly the same energy, can halve or double a heavy mass.", "Values are capped at 50 mₑ. A heavier mass is only rough, and the interpolation's noise can make it far too light.", "These masses can depend strongly on the U, and with the same U two codes differed by a quarter in one of our tests. Real carriers in such a crystal may hop as small polarons, which are left out.", "Coordinates of k are in the reciprocal axes of the conventional cell.", "The remaining notes are on the crystal's structure and ground state.", "Nearly all the compounds of Fr from which the hull is built are copies of like elements' compounds, so a missing competing phase is likelier than usual.", "The magnetic orders were compared without spin–orbit coupling, which is strong on W, and can change which is lowest.", "r²SCAN+U+rVV10 can choose the wrong magnetic order, or give one to a crystal that really has none.", "A U can give moments to a compound with one d electron that really has none, as it does the metal SrVO₃, and VO₂, whose ions really pair."], "caution": "Some of these results are doubtful; see the notes after them.", "values": {"electron_mass_mₑ": 5.4, "electron_masses_by_direction_mₑ": {"along a": 3.0, "along b": 4.6, "normal to the ab plane": "over 50"}, "electron_density_of_states_mass_mₑ": 6.7, "effective_density_of_conduction_states_at_300_K_per_cm3": 4.4e+20, "conduction_bottom_at": "Γ", "distance_to_the_next_conduction_band_of_its_spin_eV": 0.02, "hole_mass_mₑ": 8.1, "hole_masses_by_direction_mₑ": {"along a": 4.0, "along b": 9.4, "normal to the ab plane": "over 50"}, "hole_density_of_states_mass_mₑ": 8.7, "effective_density_of_valence_states_at_300_K_per_cm3": 6.4e+20, "valence_top_at": "near k = (0.49, 0.23, −0.49)", "distance_to_the_next_valence_band_of_its_spin_eV": 0.9}, "structure": {"cell": {"a": 12.092, "b": 6.276, "c": 12.36, "beta": 101.82}, "sites": [["Fr", "4e", 0, 0.1101, 0.25], ["W", "4c", 0.25, 0.25, 0], ["Cl", "8f", 0.081, 0.3905, 0.8997], ["Cl", "8f", 0.1553, 0.0558, 0.5399], ["Cl", "8f", 0.2147, 0.4156, 0.1605]], "relaxed_in": "r²SCAN+U+rVV10 (U = 3 eV on W)", "starting_structure": "a guess, made by putting other elements into another crystal's structure, with its cell estimated from like compounds, by learned potentials and a fit to DFT's volumes"}, "ground_state": {"method": "r²SCAN+U+rVV10", "program": "dft", "energy_above_hull_meV_per_atom": 0, "magnetic_order": "antiferromagnetic"}, "notes_on_the_results": {"notes": ["Electrons, whose edge lies at Γ: 2.97 mₑ along a, 4.58 along b and 240 normal to the ab plane, with a harmonic mean of 5.36. Their density-of-states mass, with all bands and valleys, is 6.71 mₑ. At the edge's own wavevector, the next band of its spin lies 0.10 eV higher. Among the states within 0.1 eV of the edge, that vertical distance falls to about 0.02 eV.", "Holes, whose edge lies at a point near k = (0.49, 0.23, −0.49): 3.97 mₑ along a, 9.37 along b and 82 normal to the ab plane, with a harmonic mean of 8.08. Their density-of-states mass, with all bands and valleys, is 8.71 mₑ. At the edge's own wavevector, the next band of its spin lies 1.07 eV lower. Among the states within 0.1 eV of the edge, that vertical distance falls to about 0.90 eV.", "The remaining notes are on the crystal's structure and ground state.", "The gap in r²SCAN+U+rVV10 may be too narrow, but a U on Mo or W can also open a gap in a crystal that is really a metal."], "on_the_method": {"known_error": "We have no test on magnets or on bands as narrow as its electrons' and holes', whose masses depend strongly on the functional and the U, and whose real carriers often hop as small polarons."}}, "run_times": {"this_property": ["r²SCAN+U+rVV10 single point with band energies, 6 runs (16 atoms, 100 k-points, spin-polarised): from 72 s (bands at 1 k-point) to 7.5 min (bands at 320 k-points) on 16 vCPUs, summing to 22 min.", "BoltzTraP2, band interpolation and Boltzmann transport (16 atoms, 6 bands, 529 irreducible k-points): 5 s on 4 vCPUs (AMD EPYC).", "Together these used 5.8 vCPU-hours."]}}